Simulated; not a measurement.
{"formula": "SrPdPtAl5", "space_group": "Imm2", "property": "orbital make-up of the electronic states", "method": {"name": "r²SCAN, with Löwdin's projections of the states", "program": "our DFT code", "known_error": "In our tests on 61 crystals, our DFT code and VASP agreed within 0.05 eV on a centre and 1 point on a share nine times in ten, but another choice of orbitals often changes a share by 10 to 60% of itself, and typically moves a centre by 0.1 eV, or by 0.3 for an early metal's d and 0.7 for a metal's p."}, "notes": ["Our DFT code projects the states on free atoms' orbitals, made orthogonal by Löwdin's method, and our own script averages over energy, so counts and shares are approximate.", "A shell's centre is the mean energy of the middle 80% of its filled states, over all its element's atoms, and its marks are the means around their 10% and 90% points. Its count includes its share of the bonds, so a formally empty shell has one too.", "Energies are from the Fermi level, and states are counted down to −12 eV, or −17 for Al 3p. A shell may have gaps between its marks, so its centre is a mean and needn't be a level. Weight in a distant band can pull a mark far out, and the centre too.", "Densities of states are of both spins, and are converged to about 5%, except beside narrow peaks and in dips. Those at the Fermi level are averaged over about 0.1 eV, so beside a steep edge they take in its tail.", "The rest of the states lies in shells that aren't named, such as most elements' outer s, or in no orbital, as between the atoms. Most metals' empty p shells aren't projected on, so their neighbours' counts and shares take in part of that weight.", "The empty d shell of Sr is projected on for the shares, and not for the counts.", "The d shell of Sr is wide enough to take in part of the neighbours' states, so its weight at the Fermi level can be too high.", "These states are calculated without spin–orbit coupling, which would split Pt 5d."], "structure": {"cell": {"a": 4.114, "b": 7.338, "c": 10.038}, "sites": [["Sr", "2a", 0, 0, 0], ["Pd", "2b", 0, 0.5, 0.2378], ["Pt", "2b", 0, 0.5, 0.7621], ["Al", "2b", 0, 0.5, 0.001], ["Al", "4d", 0, 0.1878, 0.3422], ["Al", "4d", 0, 0.1891, 0.6543]], "relaxed_in": "r²SCAN", "starting_structure": "a calculated one from the Open Quantum Materials Database"}, "values": {"filled_shells": {"Pd 4d": {"electrons_per_atom": 9.3, "centre_eV": -4.23, "lower_mark_eV": -5.5, "upper_mark_eV": -2.6}, "Pt 5d": {"electrons_per_atom": 9.1, "centre_eV": -4.38, "lower_mark_eV": -5.8, "upper_mark_eV": -2.4}, "Al 3p": {"electrons_per_atom": 2.2, "centre_eV": -3.34, "lower_mark_eV": -7.4, "upper_mark_eV": -0.6}}, "states_at_the_fermi_level_per_eV_per_atom": 0.29, "mean_states_per_eV_per_atom_in_ranges_from_the_fermi_level": {"−1.5 to 0 eV": 0.44, "−0.3 to 0 eV": 0.36, "0 to 0.3 eV": 0.24, "0 to 1.5 eV": 0.25}, "shares_at_the_fermi_level_percent": {"Al 3p": 58, "Sr 4d": 12, "Pt 5d": 7, "Pd 4d": 6, "the rest": 17}, "states_at_the_fermi_level_per_eV_per_atom_of_its_element": {"Sr 4d": 0.27, "Pd 4d": 0.13, "Pt 5d": 0.17, "Al 3p": 0.26}}, "ground_state": {"method": "r²SCAN", "program": "our DFT code", "energy_above_hull_meV_per_atom": 12, "magnetic_order": "none"}, "notes_on_the_results": {"notes": ["Within 1.5 eV of the Fermi level the density of states, per eV and atom and averaged over about 0.1 eV, is highest (0.51) at −1.15 eV. Within 1.5 eV of the Fermi level it is lowest (0.23) at +1.10 eV."]}, "run_times": {"this_property": ["Our DFT code, r²SCAN single point with density of states, 2 runs (8 atoms, 10×10×10 k-mesh, 18×18×18 k-mesh for the density of states): 50 to 55 s each on 16 vCPUs (AMD EPYC).", "Of these, the runs added for the analysis of the shells (methods run: r²SCAN) used 13 vCPU-minutes.", "Of these, the runs added for the analysis of the Fermi level (methods run: r²SCAN) used 15 vCPU-minutes.", "A calculation may also rest on runs that weren't added for it."]}}